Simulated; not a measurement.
{"property": "adsorption energy", "adsorbate": "aniline", "adsorbate_name": "aniline", "adsorbate_formula": "C6H7N", "surface": "a free monolayer of MoS₂", "series": ["Adsorption of ammonia and the primary amines, RNH2, on a free monolayer of MoS₂, changing the group R", "Adsorption of substituted benzenes on a free monolayer of MoS₂, changing the substituent", "Adsorption of aniline on layered materials, changing the material"], "definition": "The energy of the slab with one adsorbate, less those of the relaxed clean slab and the free adsorbate, so that a negative one means binding. It has no zero-point, thermal or spin–orbit term.", "method": "Plane-wave PAW DFT, with a dipole correction and Gaussian smearing of 0.01 eV, extrapolated to none. r²SCAN+rVV10 relaxed the slabs at a cutoff of 570 eV with a shifted 2×2 mesh. rev-vdW-DF2, RPBE-D3, HSE06-D3 and ωB97M-V are self-consistent single points on those structures, at 510 eV (570 for ωB97M-V). D3 is the dftd3 library's, with zero damping for RPBE and Becke–Johnson damping for HSE06. The free adsorbate is in a box, at Γ, relaxed from a conformer that the learned potential OrbMol chose. The DFT code's cutoffs are the middle of a smooth edge, and its single points have its search for lower electronic states. The slab's runs have no spin, and that with the adsorbate was tested for a magnetic state.", "slab": "The sheet has the bulk crystal's lattice, and one atom is held so that it can't drift. Its cell has 32 S and 16 Mo, and one adsorbate on one side, which is 0.72 per nm².", "search": "The learned potential PET-MAD with D3 and another learned potential proposed poses from 240 starts and 48 further moves. DFT took a few steps in 10 trials, and went on to relax 4. The search was for the whole molecule, and didn't look for its reactions, whose products may lie much lower. Starts were put in contact, so a barrier may lie between the gas and a structure here.", "known_errors": "Against 9 measured energies of hydrocarbons, N₂ and CO on graphite or graphene, r²SCAN+rVV10 passed our check. It missed them by 0.01 eV on average (3% of their mean), and changes between like cases by 0.02 eV (7%). The other methods' errors in the energies were 6% in rev-vdW-DF2 and 6% in RPBE-D3. No other layered crystal was checked, so this case counts as unchecked. In 76 adsorptions of molecules on silicon and, less often, its oxide and nitride, mostly weak ones, the mean differences from our values corrected to CCSD(T) were 8% (0.05 eV) for r²SCAN+rVV10, 10% for rev-vdW-DF2, 12% for ωB97M-V, 15% for RPBE-D3 and 17% for HSE06-D3. In 70 random cases, two searches that were at least as thorough as this one differed by over 0.05 eV in five (by up to 1.2 eV, or about 50%), and in a sixth only one of them found a minimum with the molecule whole. So a lower structure is missed in a few per cent or more. In 25 cases, 1.3 to 2 times the area moved the energy by 0.02 eV on average (1%), and 0.19 at most. In 27 cases on nine crystalline faces, a slab half as thick again moved it by 0.01 eV on average (1%) and 0.08 at most, but on rutile TiO₂(110) the thickness moved it by up to 0.3 eV (12%).", "adsorption_energy_eV": {"r²SCAN+rVV10": -0.64, "rev-vdW-DF2": -0.61, "RPBE-D3": -0.68, "HSE06-D3": -0.85, "ωB97M-V": -0.75}, "agreement": "The 5 functionals agree on the sign. They span 0.24 eV, or 38% of r²SCAN+rVV10's value.", "log10_of_the_desorption_rate_per_s": {"about": "Only an estimate, which takes the binding energy for the barrier. Its prefactor of 1e16 per second is assumed, and could be off by two or three powers of ten. Each 0.1 eV of error in the energy is about another, and r²SCAN+rVV10 mostly binds too strongly, so the true rate is probably higher, and may lie outside the range. A reaction may come first.", "150 °C": {"r²SCAN+rVV10": 8, "range_over_the_functionals": [6, 9]}, "300 °C": {"r²SCAN+rVV10": 10, "range_over_the_functionals": [9, 11]}}, "in_r²SCAN+rVV10": {"geometry": {"about": "A bond here is a distance within 0.4 Å of the sum of two covalent radii, or 0.3 Å with H.", "binding": "No atom of it is within bonding distance of the surface, and it has no ordinary hydrogen bond.", "pair_that_comes_nearest_to_a_bond_ang": {"adsorbate C to surface S": 3.38}, "height_of_its_lowest_C_over_the_outermost_S_ang": 3.09, "largest_move_in_the_slab_but_for_H_ang": {"S": 0.01}, "shortest_distance_to_its_periodic_images_ang": 7.33}, "parts_of_the_energy_eV": {"straining_the_slab": 0.0, "straining_the_adsorbate": 0.0, "joining_the_two_in_those_shapes": -0.64}, "rVV10's_term_within_the_whole_eV": -0.41, "bader_charges_e": {"net_on_the_adsorbate's_atoms": 0.07}, "dipole_of_the_free_adsorbate_debye": 1.7, "shift_of_the_vacuum_level_on_adsorption_eV": 0.01, "structure": {"about": "In Å, from the slab's nearest atom, with z along the outward normal.", "cell_ang": [[12.693, 0.0, 0.0], [-6.346, 10.992, 0.0], [0.0, 0.0, 24.0]], "adsorbate": ["N -1.54 -0.17 3.16", "C -1.57 1.21 3.10", "C -2.79 1.90 3.10", "C -2.82 3.28 3.11", "C -1.63 4.02 3.12", "C -0.42 3.34 3.11", "C -0.38 1.95 3.10", "H -0.69 -0.61 2.84", "H -2.36 -0.65 2.84", "H -3.72 1.33 3.10", "H -3.77 3.79 3.11", "H -1.66 5.10 3.13", "H 0.51 3.90 3.12", "H 0.57 1.44 3.10"], "nearest_atoms_of_the_slab": ["S 0.00 0.00 0.00", "S -3.17 0.00 0.00", "S -1.59 2.74 -0.01", "S -4.76 2.74 0.00", "S 1.58 2.74 0.00", "S -3.17 5.49 0.01", "S 0.00 5.49 0.01", "S -1.59 -2.75 0.01", "S 1.58 -2.75 0.01", "S -4.76 -2.75 0.01"]}}, "orbital_levels_from_the_vacuum_eV": {"about": "A thin slab's edges differ from a thick crystal's, and may be those of either face. An empty level within 1.2 eV of the vacuum is left out.", "r²SCAN+rVV10": {"clean_slab_over_the_whole_zone": {"highest_filled": -6.16, "lowest_empty": -4.4}, "free_adsorbate": {"highest_filled": -5.13}, "clean_slab_on_the_mesh": {"highest_filled": -6.19, "lowest_empty": -4.34}, "with_the_adsorbate_on_the_mesh": {"highest_filled": -5.49, "lowest_empty": -4.35, "shares_of_those_on_the_adsorbate": [0.96, 0.0]}}, "HSE06": {"clean_slab_over_the_whole_zone": {"highest_filled": -6.38, "lowest_empty": -4.23}, "free_adsorbate": {"highest_filled": -5.62}, "clean_slab_on_the_mesh": {"highest_filled": -6.44, "lowest_empty": -4.16}, "with_the_adsorbate_on_the_mesh": {"highest_filled": -5.91, "lowest_empty": -4.22, "shares_of_those_on_the_adsorbate": [0.95, 0.0]}}}, "runs_below": "They are those on the slab with its adsorbate, and any that ran out of memory. The references' had like inputs, and are left out with their warnings. The first steps were stopped after six on purpose, which the DFT code can call a failure.", "run_times": ["relaxations with a learned potential, and not DFT (62 atoms): 26 s on one shared H100.", "search for poses with the learned potential PET-MAD-S 1.6.0 and D3 (62 atoms): 678 s on 16 vCPUs (AMD EPYC).", "r²SCAN+rVV10 first steps from several poses in the DFT code, 3 runs (62 atoms): 306 to 643 s each on 8 vCPUs (AMD EPYC).", "r²SCAN+rVV10 relaxation, 4 runs (62 atoms): 54 to 549 s each on 8 vCPUs (AMD EPYC).", "r²SCAN+rVV10 single point, 2 runs (62 atoms): 684 to 933 s each on 8 vCPUs (AMD EPYC).", "rev-vdW-DF2 and RPBE single points (62 atoms): 81 s on 8 vCPUs (AMD EPYC).", "HSE06 single point (62 atoms): 23 s on one H200.", "ωB97M-V single point (62 atoms): 56 s on one H200."]}